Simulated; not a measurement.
{"formula": "MnCrSb2O8", "space_group": "Cmmm", "property": "dielectric response", "method": {"name": "r²SCAN+U (U = 1.7 eV on Mn and 1 eV on Cr) finite displacements for the vibrations and the Born charges, by forces and Berry phases, and HSE06 perturbation theory for the electronic permittivity, at 0 K, in its magnetic order and averaged over that order's domains", "program": "dft", "known_error": "In our tests of this method on magnetic insulators in which HSE06 gave a value, most of them with a U, the electronic permittivity was typically 5% from the measured one (12 crystals, whose mean errors reached 10%), and the static one typically 7% (15, many measured at room temperature, whose mean errors reached 21%)."}, "notes": ["Perturbation theory here doesn't take r²SCAN with spin, so the electronic permittivity is HSE06's, on the same structure.", "The indices and the reflectance, at normal incidence, hold well below the gap and above the vibrations, and the polarisability is by Clausius and Mossotti's relation. A single permittivity is a mean over directions, and the single index and the reflectance follow from the mean electronic permittivity. The principal indices are listed lowest first, and the birefringence is their spread.", "Tensors have x along a and y in the plane of a and b, and a Born tensor is that of the atom at its site's listed position, with a row for each direction of the field. An element's sites are numbered in the structure's order.", "The listed frequencies are harmonic, at Γ and transverse, with each degenerate set given once. Stability away from Γ wasn't calculated.", "The values leave out spin–orbit coupling.", "The remaining notes are on the crystal's structure and ground state.", "In our tests on oxides, the gap in r²SCAN with a U missed measured ones by 0.5 eV on average, and was about as often too wide as too narrow.", "r²SCAN+U can choose the wrong magnetic order, or give one to a crystal that really has none."], "caution": "Some of these results are doubtful; see the notes after them.", "values": {"static_permittivity": 10.6, "electronic_permittivity": 4.42, "ionic_permittivity": 6.22, "refractive_index": 2.1, "principal_refractive_indices": [1.972, 2.101, 2.229], "birefringence": 0.257, "reflectance_below_the_gap": 0.126, "electronic_polarisability_Å3_per_formula_unit": 16.8, "static_permittivity_tensor": [[10.7, 0, 0], [0, 10.1, 0], [0, 0, 11.1]], "electronic_permittivity_tensor": [[4.41, 0, 0], [0, 3.89, 0], [0, 0, 4.97]], "born_charges_e": [{"site": "Mn", "mean": 3.41, "tensor": [[2.79, 0, 0], [0, 3.16, 0], [0, 0, 4.3]]}, {"site": "Cr", "mean": 3.4, "tensor": [[2.38, 0, 0], [0, 3.67, 0], [0, 0, 4.16]]}, {"site": "Sb", "mean": 4.99, "tensor": [[5.73, 0, 0], [0, 3.86, 0], [0, 0, 5.38]]}, {"site": "O1", "mean": -2.01, "tensor": [[-1.4, 0, 0], [0, -2.29, 0], [0, 0, -2.35]]}, {"site": "O2", "mean": -2.15, "tensor": [[-1.33, 0, 0], [0, -2.77, 0], [0, 0, -2.35]]}, {"site": "O3", "mean": -2.12, "tensor": [[-2.8, 0, -0.07], [0, -1.1, 0], [-0.05, 0, -2.46]]}], "infrared_active_frequencies_cm-1": [188, 231, 247, 279, 290, 297, 307, 369, 374, 503, 515, 516, 583, 602, 609, 670, 716], "permittivity_that_each_adds": [0.05, 0.02, 0.15, 0.0, 0.01, 1.48, 1.19, 0.2, 0.07, 1.92, 0.2, 0.0, 0.0, 0.38, 0.0, 0.55, 0.0], "other_optical_frequencies_cm-1": [124, 143, 200, 268, 299, 304, 351, 387, 389, 510, 593, 593, 618, 651, 694, 761], "highest_polar_longitudinal_frequency_cm-1": 810}, "structure": {"cell": {"a": 6.42, "b": 6.768, "c": 6.093}, "sites": [["Mn", "2a", 0, 0, 0], ["Cr", "2d", 0, 0, 0.5], ["Sb", "4l", 0, 0.5, 0.2485], ["O", "4i", 0, 0.3117, 0], ["O", "4j", 0, 0.3068, 0.5], ["O", "8o", 0.1932, 0, 0.2486]], "relaxed_in": "r²SCAN+U (U = 1.7 eV on Mn and 1 eV on Cr)", "starting_structure": "a calculated one from the Alexandria database"}, "ground_state": {"method": "r²SCAN+U", "program": "dft", "energy_above_hull_meV_per_atom": 18, "magnetic_order": "antiferromagnetic"}, "notes_on_the_results": {"notes": ["Of the 6.22 that the ions add to the mean permittivity, 1.92 comes from the vibration at 503 cm⁻¹ (kinetic energy 68% O and 18% Cr), 1.48 from that at 297 cm⁻¹ (54% O, 23% Cr and 23% Mn) and 1.19 from that at 307 cm⁻¹ (74% O and 21% Cr). The lowest vibration that adds 0.1 or more is at 247 cm⁻¹ (45% Mn, 35% O and 20% Cr), and adds 0.15. The polar vibrations' mean frequency, weighted by what each adds and taken over inverse squares, is 372 cm⁻¹.", "The lowest optical vibration's kinetic energy is 100% O, and the highest one's 100% O.", "Where the gap without exact exchange is narrow or closed, as it is here, HSE06's electronic permittivity can be far off.", "The structure's symmetry forbids piezoelectricity.", "For comparison, the crystal was relaxed again and calculated wholly in PBEsol, with a U of 2.8 eV on Cr and 3.9 eV on Mn. Its volume there is 0.4% larger. Its gap on the k-mesh is then 1.26 eV. That gives a mean electronic permittivity of 5.44 and a static one of 11.9, with the lowest vibration at 110 cm⁻¹. That relaxation, and any run in PBEsol with phonons or Berry phases, count in this record's times, but not in its values."]}, "run_times": {"this_property": ["r²SCAN+U finite-difference Γ-point phonons with their ground state (24 atoms, 105 k-points, spin-polarised): 11 min on 16 vCPUs (Intel Xeon).", "r²SCAN+U single point with Berry-phase polarisation, 22 runs (24 atoms, 192 k-points, spin-polarised): 30 s to 2.7 min each on 16 vCPUs, summing to 35 min.", "HSE06 single point (24 atoms, 30 k-points, spin-polarised): 4.8 min on 16 vCPUs (Intel Xeon).", "HSE06 DFPT permittivity and Born charges with their ground state (24 atoms, 30 k-points, further k-points of its own for the field's response, spin-polarised): 10 min on 32 vCPUs (Intel Xeon).", "PBEsol+U single point, 4 runs (24 atoms, spin-polarised): from 12 s (24 k-points, light settings) to 15 s (36 k-points) on 4 vCPUs (AMD EPYC), summing to 54 s.", "PBEsol+U single point (24 atoms, 144 k-points, spin-polarised): 17 s on 16 vCPUs (AMD EPYC).", "PBEsol+U search for the lowest filling of the orbitals, 2 runs (24 atoms, 18 k-points, spin-polarised, light settings): 10 to 13 s each on 4 vCPUs (AMD EPYC).", "PBEsol+U relaxation (24 atoms, 36 k-points, spin-polarised, 6 steps): 13 s on 16 vCPUs (AMD EPYC).", "PBEsol+U single point with band energies, 2 runs (24 atoms, 144 k-points, spin-polarised): 16 s (bands at 26 k-points) and 32 s (bands at 104 k-points) on 16 vCPUs (AMD EPYC).", "PBEsol+U DFPT Γ-point phonons, permittivity and Born charges with their ground state (24 atoms, 105 k-points, further k-points of its own for the field's response, spin-polarised): 7.0 min on 16 vCPUs (Intel Xeon).", "Together these used 22 vCPU-hours."]}}